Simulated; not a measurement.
{"formula": "Ti2O3", "space_group": "Pnma", "property": "relaxed structure and formation energy", "method": {"name": "r²SCAN+U (U = 1.4 eV on Ti)", "program": "dft", "known_error": "On oxides and halides with a U in our tests, it missed measured formation enthalpies by 0.03 eV per atom and volumes by 1% on average. Its competing phases and elements may have used any of our builds. Put on one zero, their energies agreed within 0.13 meV per atom in nine of ten, but about one magnetic run in fifty ended in another state."}, "notes": ["A learned potential took the relaxation's first steps, and DFT finished it. No distortion of lower symmetry was looked for, except any that an order of spins or orbitals brings, so the crystal may be unstable against one.", "The hull is built from a list of measured and predicted phases of these elements, in the same method. Most of those were relaxed by a learned potential and then loosely by DFT, which in a few left the potential's cell as it was.", "The energies of the metals with a U, and of O₂, F₂ and Cl₂, each have a shift that is fitted to measured formation enthalpies.", "A label such as Ti1 counts that element's sites, in the structure's order.", "The formation energy is relative to Ti's fitted energy and O₂'s fitted energy.", "A real form can lie above another if it is made at high pressure or temperature. DFT can also misrank two forms, as r²SCAN puts rutile above anatase, and hcp Co above bcc.", "Its gap is called direct or indirect in the zone of the magnetic cell, which is twice as large as the crystal's primitive cell and folds its bands.", "In our tests on six oxides and oxyhalides of Ti or V with one d electron, the gap in r²SCAN with a U was 0.1 to 0.7 eV too narrow in three, but about 0.8 too wide in the three whose measured gaps are only 0.1 to 0.2 eV.", "r²SCAN+U can choose the wrong magnetic order, or give one to a crystal that really has none.", "A U can give moments to a compound with one d electron that really has none, as it does the metal SrVO₃, and VO₂, whose ions really pair."], "caution": "Some of these results are doubtful; see the notes after them.", "structure": {"cell": {"a": 7.846, "b": 2.881, "c": 8.173}, "sites": [["Ti", "4c", 0.0249, 0.25, 0.1842], ["Ti", "4c", 0.1926, 0.25, 0.5172], ["O", "4c", 0.1213, 0.25, 0.9472], ["O", "4c", 0.29, 0.25, 0.1893], ["O", "4c", 0.4436, 0.25, 0.8749]], "relaxed_in": "r²SCAN+U (U = 1.4 eV on Ti)", "before_relaxation": {"source": "a calculated one from the Materials Project", "space_group": "Pnma", "cell": {"a": 7.829, "b": 2.838, "c": 8.145}, "sites": [["Ti", "4c", 0.0307, 0.25, 0.1841], ["Ti", "4c", 0.1964, 0.25, 0.5191], ["O", "4c", 0.1212, 0.25, 0.9472], ["O", "4c", 0.2931, 0.25, 0.1905], ["O", "4c", 0.4422, 0.25, 0.8755]]}}, "values": {"formation_energy_eV_per_atom": -3.082, "energy_above_hull_meV_per_atom": 63, "band_gap_eV": 0.88, "gap_is_direct": true, "least_direct_gap_eV": 0.88, "density_g_per_cm3": 5.17, "volume_Å3_per_atom": 9.24, "magnetic_order": "antiferromagnetic", "kind_of_order_is_decided_in_this_method": true, "net_moment_μB_per_formula_unit": 0.0, "dimensions_of_bonding": 3, "is_polar": false, "nearest_neighbours_Å": {"Ti–O": 2.02}, "neighbours": {"Ti1": "7 O at 2.08 to 2.14 Å and 2 Ti at 2.88 Å", "Ti2": "7 O (2 at 2.02, 2 at 2.13 and 3 at 2.14 Å) [1 more O at 2.79 Å]", "O1": "5 Ti (1 at 2.08 and 4 at 2.13 Å)", "O2": "4 Ti (2 at 2.02, 1 at 2.08 and 1 at 2.11 Å)", "O3": "5 Ti at 2.14 Å"}, "lowest_mixture_of_other_formulas": [{"formula": "Ti3O5", "space_group": "Cmc2_1", "share_of_atoms": 0.64, "formation_energy_eV_per_atom": -3.22, "structure_is_from": "our own calculations"}, {"formula": "Ti4O5", "space_group": "I4/m", "share_of_atoms": 0.36, "formation_energy_eV_per_atom": -2.902, "structure_is_from": "the Materials Project"}], "energy_above_that_mixture_meV_per_atom": 23}, "measured": ["The measured bulk modulus is 258.3 GPa, by x-ray diffraction under pressure (Ovsyannikov et al., Physical Review B, 2013).", "Measured on Ti2O3 (corundum, R-3c): band gap 0.2 eV (298 K).", "Measured on Ti2O3 (corundum, R-3c): band gap 0.1 eV (earlier experiment).", "Measured on Ti2O3 (R-3c): density 4.56 g/cm³.", "Measured on Ti2O3 (R-3c): density 4.585 g/cm³ (X-ray density).", "Measured on Ti2O3 (trigonal, R-3c): density 4.6 g/cm³.", "Measured on Ti2O3 (R-3c): formation enthalpy -1521.6 kJ/mol (298 K).", "Measured on Ti2O3 (R-3c): formation enthalpy -1520 kJ/mol (298 K).", "Measured on Ti2O3 (β, R-3c): formation enthalpy -1520.9 kJ/mol (298 K).", "Measured on Ti2O3 (R-3c): volume 10.53 Å³/atom (diffraction).", "Measured on Ti2O3 (R-3c): volume 10.44 Å³/atom (diffraction)."], "notes_on_the_results": {"notes": ["Through its 7 O, Ti1 shares edges with 10 Ti, and corners with 6 Ti. Through its 7 O, Ti2 shares faces with 2 Ti, edges with 8 Ti, and corners with 4 Ti.", "The crystal lies 63 meV per atom above another structure of this formula, one from OQMD in space group Immm. That structure has a formation energy of −3.146 eV per atom and 11.3 Å³ per atom, and is listed with 5 atoms in its primitive cell. On its own mesh of k-points, that structure's gap is 0.8 eV in r²SCAN+U (a full calculation may find another magnetic order, and a gap that differs by about 1 eV).", "The Ti₃O₅ in the mixture lies 24 meV per atom below a measured form, which is in space group C2/m (COD 2310725).", "Another structure of this formula, one from the Materials Project in space group C2/c, lies 52 meV per atom below the crystal.", "The relaxed crystal is itself among the listed phases, one from the Materials Project, and the Materials Project or the COD lists a sample in its space group.", "In its magnetic order, a distortion shifts atoms by up to 0.01 Å, which is averaged out in the structure that is given.", "Occupations of the d shells' natural orbitals, out of 1 for each spin, with U = 1.4 eV on Ti: Ti1, majority 0.76, 0.27, 0.19 × 2, 0.17 and minority 0.20, 0.18, 0.17 × 2, 0.15; Ti2, majority 0.74, 0.24, 0.20, 0.17, 0.16 and minority 0.22, 0.19, 0.17, 0.16, 0.13."]}, "run_times": {"relaxation_and_ground_state": ["r²SCAN+U single point, 8 runs (20 atoms): from 11 s (84 k-points, light settings) to 26 s (84 k-points, spin-polarised, light settings) on 4 vCPUs (AMD EPYC), summing to 2.5 min.", "r²SCAN+U single point, 16 runs (spin-polarised): from 7 s (20 atoms, 84 k-points, light settings) to 49 s (40 atoms, 120 k-points) on 16 vCPUs (AMD EPYC), summing to 4.8 min.", "r²SCAN+U relaxation, 7 runs: from 12 s (20 atoms, 96 k-points, 8 steps) to 35 s (40 atoms, 48 k-points, spin-polarised, 6 steps) on 16 vCPUs (AMD EPYC), summing to 3.1 min.", "r²SCAN+U single point, 32 runs (20 atoms, 84 k-points, spin-polarised, light settings): 21 s to 2.0 min each on 16 vCPUs (AMD EPYC), summing to 35 min.", "r²SCAN+U single point, 6 runs (20 atoms, 84 k-points, spin-polarised, light settings): 80 s to 3.7 min each on 4 vCPUs (AMD EPYC), summing to 16 min.", "r²SCAN+U single point with band energies, 3 runs (40 atoms, 120 k-points, spin-polarised): from 31 s (bands at 10 k-points) to 88 s (bands at 130 k-points) on 16 vCPUs (AMD EPYC), summing to 2.5 min.", "Together these used 13 vCPU-hours."]}}